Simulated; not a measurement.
{"formula": "Li2AgPuBr8", "space_group": "P-1", "property": "magnetic ground state among collinear orders", "method": {"name": "r²SCAN+rVV10", "program": "dft", "known_error": "On compounds of Ce, Yb and the actinides in our tests, it told rightly whether a magnet has a net moment or is an antiferromagnet in 29 of 41, and gave moments to 30 of 43 that have no magnetic order."}, "notes": ["The moments are spins alone, and a site's is that within a sphere whose radius is about 0.4 of its atom's shortest bond.", "A label such as Br1 counts that element's sites, in the structure's order.", "The values with spin–orbit coupling rest on a further run, with no atom moved and the spins started along c. All the others leave it out. A small change in an actinide's spin doesn't show that the coupling matters little.", "A partly filled 5f shell has several states in r²SCAN, and a calculation can end in one that is up to 0.1 eV per atom above the lowest, with another gap and another ranking of the magnetic orders.", "The moments on plutonium are the spins alone, without the orbital moment, which opposes the spin and is usually as large or larger. The real moments on plutonium, and their order, may be quite different, or they may vanish. With five 5f electrons plutonium's real moment is about 1 μB at most, and with six it is zero, so a larger spin here doesn't mean a larger real moment.", "r²SCAN puts the filled 5f levels of plutonium too high and the empty ones too low, so the real gap may be much wider than r²SCAN's, as it was by 1.5 to 2 eV in our tests of three dioxides."], "caution": "Some of these results are doubtful; see the notes after them.", "structure": {"cell": {"a": 6.448, "b": 6.804, "c": 7.919, "alpha": 88.14, "beta": 88.66, "gamma": 81.02}, "sites": [["Li", "2i", 0.4643, 0.4616, 0.2464], ["Ag", "1a", 0, 0, 0], ["Pu", "1b", 0, 0, 0.5], ["Br", "2i", 0.208, 0.1608, 0.7555], ["Br", "2i", 0.2577, 0.1585, 0.2718], ["Br", "2i", 0.257, 0.6385, 0.5109], ["Br", "2i", 0.2897, 0.6771, 0.0015]], "relaxed_in": "r²SCAN+rVV10", "starting_structure": "a calculated one from the Alexandria database"}, "values": {"magnetic_order": "antiferromagnetic", "kind_of_order_is_decided_in_this_method": true, "net_moment_μB_per_formula_unit": 0.0, "site_moments_μB": {"Ag": [0.2, -0.2], "Pu": [4.02, -4.02], "Br1": [0.1, -0.1], "Br2": [0.04, -0.04], "Br3": [0.03, -0.03], "Br4": [0.07, -0.07]}, "with_spin_orbit": {"sizes_of_spin_moments_μB": {"Ag": 0.2, "Pu": 3.82}}, "without_it_on_the_same_k_points": {"sizes_of_spin_moments_μB": {"Ag": 0.2, "Pu": 4.02}}, "list_of_orders": [{"order": "the ground state's order (spins opposed in all of the Pu–Pu pairs at 6.45 Å, none at 6.80 Å and none at 7.92 Å)", "energy_meV_per_magnetic_atom": -16.1}, {"order": "spins opposed in none of the Pu–Pu pairs at 6.45 Å, all at 6.80 Å and none at 7.92 Å", "energy_meV_per_magnetic_atom": -15.6}, {"order": "parallel spins", "energy_meV_per_magnetic_atom": 0}, {"order": "spins opposed in none of the Pu–Pu pairs at 6.45 Å, none at 6.80 Å and all at 7.92 Å", "energy_meV_per_magnetic_atom": 0.1}]}, "ground_state": {"method": "r²SCAN+rVV10", "program": "dft", "energy_above_hull_meV_per_atom": 54}, "notes_on_the_results": {"notes": ["A run with spin–orbit coupling can settle in several states, so it was started both afresh and from the saved density of a run without the coupling. The start from the density gives the values with the coupling, since it ended 29 meV per Pu atom below the fresh start, which had a gap of 0.23 eV. These starts can't rule out a still lower state. Each run that read the density was on the DFT code, and its time includes a repeat of the run that saved it.", "By their coarse meshes of k-points, the list's energies can be several meV off.", "Spins are opposed in all of the Pu–Pu pairs at 6.45 Å and in none at 6.80 Å. The spins form alternating (100) layers, 6.4 Å apart. With its spins parallel, the net moment is 3.96 μB per formula unit, which counts the spin outside the spheres too.", "This is the lowest state found from 12 collinear starts. The list's distances and energies, per Pu, are from rougher runs with fewer k-points, on the structure relaxed from parallel spins. With the full k-points, and relaxed only where that promised a gain, this state lies 17.7 meV per Pu below parallel spins. Relaxing this order promised next to no gain, so its structure is the one to which the parallel start relaxed. The list leaves out further states, from +0.7 up."]}}